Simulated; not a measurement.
{"formula": "La8CoRh2Pd", "space_group": "P2/m", "property": "electric field gradients and quadrupole couplings", "method": {"name": "r²SCAN", "program": "our DFT code", "known_error": "In our tests on 74 crystals, 83 quadrupole couplings of various elements lay typically 10% from the measured ones, and within 25% four times in five, though small ones can be far off."}, "notes": ["The gradients are for atoms at rest. Vzz is the tensor's principal value of largest size. A coupling is the size of eQVzz/h, for the isotope's tabulated quadrupole moment Q (Stone, IAEA, INDC(NDS)-0833, 2021). A site's number counts its element's sites in the structure's order.", "The gradient at Pd is what is left of large parts that cancel. In our repeats of gradients over 0.3 × 10²¹ V/m² that passed our other checks, our DFT code's and VASP's sizes differed by over a quarter at 3 of 36 sites of Pd and 12 of 55 of Pt.", "The remaining notes are on the crystal's structure and ground state.", "r²SCAN puts the magnetic metals Cr, Fe and Co too low in energy beside many of their compounds, so one that has been made can seem unstable, most of all where that element is among its competing phases."], "caution": "Some of these results are doubtful; see the notes after them.", "structure": {"cell": {"a": 6.532, "b": 8.584, "c": 6.878, "beta": 91.73}, "sites": [["La", "2m", 0.3579, 0, 0.7335], ["La", "2n", 0.376, 0.5, 0.7316], ["La", "4o", 0.1262, 0.2313, 0.2369], ["Co", "1a", 0, 0, 0], ["Rh", "2l", 0.5, 0.2505, 0.5], ["Pd", "1b", 0, 0.5, 0]], "relaxed_in": "r²SCAN", "starting_structure": "a calculated one from the Alexandria database"}, "values": {"sites": {"La1": {"Vzz_1e21_V_per_m2": 8.62, "asymmetry": 0.61, "isotope": "139La", "quadrupole_coupling_size_MHz": 42.9, "highest_NQR_line_MHz": 8.84}, "La2": {"Vzz_1e21_V_per_m2": 7.06, "asymmetry": 0.14, "isotope": "139La", "quadrupole_coupling_size_MHz": 35.1, "highest_NQR_line_MHz": 7.52}, "La3": {"Vzz_1e21_V_per_m2": 4.97, "asymmetry": 0.94, "isotope": "139La", "quadrupole_coupling_size_MHz": 24.7, "highest_NQR_line_MHz": 4.79}, "Co": {"Vzz_1e21_V_per_m2": -8.75, "asymmetry": 0.32, "Vzz_axis": "at 87° to its shortest bond (to La)", "isotope": "59Co", "quadrupole_coupling_size_MHz": 88.8, "highest_NQR_line_MHz": 18.8}, "Rh": {"Vzz_1e21_V_per_m2": -10.5, "asymmetry": 0.96}, "Pd": {"Vzz_1e21_V_per_m2": 11.8, "asymmetry": 0.85, "isotope": "105Pd", "quadrupole_coupling_size_MHz": 188, "highest_NQR_line_MHz": 51.0}}}, "ground_state": {"method": "r²SCAN", "program": "our DFT code", "energy_above_hull_meV_per_atom": 71, "magnetic_order": "none"}, "notes_on_the_results": {"notes": ["By Löwdin's projections, Co's d orbitals hold 7.98 electrons, and dxy + dx²−y² − (dxz + dyz)/2 − dz² is +0.02, with z along the axis of Vzz. These counts move charge from anions to cations, so they compare only between sites with like neighbours, and to about 0.03 electron. A positive imbalance makes Vzz more positive, but uneven p orbitals, which aren't counted, often outweigh it.", "At La1, La2, La3, Rh and Pd, a coarser mesh of k-points may change the gradient by up to a quarter, or by 0.04 × 10²¹ V/m² where it is small.", "Where the asymmetry is near 1, Vzz's sign and axis say little."]}, "run_times": {"this_property": ["Our DFT code, r²SCAN single point with electric field gradients, 2 runs (12 atoms): 17 s (224 k-points) and 34 s (490 k-points) on 16 vCPUs (AMD EPYC).", "Our DFT code, r²SCAN single point (12 atoms, 224 k-points): 25 s on 16 vCPUs (AMD EPYC).", "Together these used 20 vCPU-minutes."]}}